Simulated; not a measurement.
{"formula": "Sc3Cu2Ag", "space_group": "P4/mmm", "property": "plasma frequency and Fermi velocity", "method": {"name": "r²SCAN", "program": "The DFT code and BoltzTraP2 26.3.1", "known_error": "In our tests on 28 metals, its plasma frequencies missed the measured ones by 13% in the median and were mostly too high, most of all in the magnets Fe and FeSn, at 1.7 and 2.6 times the measured."}, "notes": ["BoltzTraP2 interpolated the bands from 192 irreducible k-points. The sums over the Fermi surface are at 300 K, without spin–orbit coupling. The plasma frequency is Drude's, unscreened. All electrons are taken to have one mean free path λ, which isn't calculated. Correlations that make electrons heavier are left out."], "values": {"plasma_frequency_eV": 4.89, "rms_fermi_velocity_1e5_m_per_s": 4.99, "resistivity_times_mean_free_path_1e-16_ohm_m2": 10.9, "lowest_plasma_frequency_eV": 4.75, "highest_plasma_frequency_eV": 4.95, "resistivity_times_mean_free_path_along_best_axis_1e-16_ohm_m2": 10.2, "resistivity_times_mean_free_path_along_worst_axis_1e-16_ohm_m2": 12.5}, "structure": {"cell": {"a": 3.272, "c": 10.046}, "sites": [["Sc", "1a", 0, 0, 0], ["Sc", "2g", 0, 0, 0.3174], ["Cu", "2h", 0.5, 0.5, 0.1599], ["Ag", "1d", 0.5, 0.5, 0.5]], "relaxed_in": "r²SCAN", "starting_structure": "a calculated one from the Alexandria database"}, "ground_state": {"method": "r²SCAN", "program": "dft", "energy_above_hull_meV_per_atom": 2, "magnetic_order": "none"}, "notes_on_the_results": {"notes": ["The plasma frequency is 4.95 eV in the ab plane and 4.75 along c, with a root mean square of 4.89. On their own k-mesh, these sums have 0.66 states per eV and atom at the Fermi level.", "The resistivity times λ is 10.2 × 10⁻¹⁶ Ω m² in the ab plane and 12.5 along c, with a harmonic mean of 10.9."]}, "run_times": {"this_property": ["r²SCAN single point with band energies, 3 runs (6 atoms, 392 k-points): from 13 s (bands at 84 k-points) to 23 s (bands at 320 k-points) on 4 vCPUs (AMD EPYC), summing to 55 s.", "BoltzTraP2, band interpolation and Boltzmann transport, 2 runs (6 atoms, 6 bands): 9 s (84 irreducible k-points) and 9 s (192 irreducible k-points) on 4 vCPUs (Intel Xeon).", "Together these used 4.9 vCPU-minutes."]}}